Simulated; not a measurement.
{"formula": "Sn(SO3)2", "space_group": "P2_1/c", "property": "lattice thermal conductivity", "of": {"temperature_K": 300}, "method": {"name": "the phonons' Boltzmann equation by relaxation times, with three-phonon and isotope scattering, and wave-like tunnelling between branches, on forces from r²SCAN", "program": "The DFT code and phono3py 4.13, with our own scripts for the force constants", "known_error": "In our tests near 300 K, some in PBEsol, crystals that were too anharmonic for this method or had imaginary modes came out at 0.3 to 4 times the measured value."}, "notes": ["The crystal is taken as perfectly ordered, and any mixing of its elements on one kind of site, as in a solid solution, would usually lower the conductivity, and greatly if their masses differ widely.", "An element's sites are numbered in the order in which the structure lists them.", "Wavevectors q are in the reciprocal axes of the conventional cell.", "The values leave out spin–orbit coupling.", "The remaining notes are on the crystal's structure and ground state.", "The gap in r²SCAN is typically 20 to 30% too narrow, by our tests."], "caution": "Some of these results are doubtful; see the notes after them.", "structure": {"cell": {"a": 4.734, "b": 8.421, "c": 7.083, "beta": 114}, "sites": [["Sn", "2a", 0, 0, 0], ["S", "4e", 0.3432, 0.1589, 0.7092], ["O", "4e", 0.0859, 0.0769, 0.7522], ["O", "4e", 0.2746, 0.1619, 0.2107], ["O", "4e", 0.3693, 0.6511, 0.581]], "relaxed_in": "r²SCAN", "starting_structure": "a guess, made by putting other elements into another crystal's structure, and relaxing or resizing it with learned potentials"}, "values": {"conductivity_W_per_m_K": null}, "ground_state": {"method": "r²SCAN", "program": "dft", "energy_above_hull_meV_per_atom": 53, "magnetic_order": "none"}, "notes_on_the_results": {"notes": ["The conductivity isn't settled, since the fitted force constants give imaginary phonons, among them a long sound wave of 18i cm⁻¹ at q = (1/12, 0, −1/12) (in the Brillouin zone of P2_1/c), with 58% of its kinetic energy on O (25% on O1 and 18% on O2), 26% on Sn and 16% on S, so the crystal may be unstable at 0 K in this method, though the error from the fit or the k-points can be as large in a soft mode.", "With the imaginary modes simply left out, phono3py gives 2.0 W/(m K) at 300 K, as a mean over directions, with principal values from 1.3 to 2.7. That is by relaxation times and tunnelling, and without four-phonon scattering. It may be far off, and counts as no value. In our test in DFT, five real crystals with modes of up to 110i cm⁻¹ came out at 0.3 to 1.9 times their measured conductivities.", "A separate calculation of its harmonic spectrum, by frozen waves, found no imaginary mode at its own wavevectors."]}, "run_times": {"this_property": ["Drawing of randomly displaced supercells: 2 s on 4 vCPUs (Intel Xeon).", "r²SCAN single point, 66 runs: from 5 s (54 atoms, 2×2×2 k-mesh) to 17 s (90 atoms, 2×2×2 k-mesh) on 16 vCPUs (AMD EPYC), summing to 11 min.", "r²SCAN single point, 16 runs: from 13 s (54 atoms, 4 k-points) to 21 s (90 atoms, 2 k-points) on 4 vCPUs (AMD EPYC), summing to 4.7 min.", "r²SCAN DFPT permittivity and Born charges with their ground state (18 atoms, 40 k-points, further k-points of its own for the field's response): 18 s on 16 vCPUs (AMD EPYC).", "phono3py, harmonic phonons, after a fit of force constants to given forces (18 atoms, 385 q-points): 2.1 min on 16 vCPUs (Intel Xeon).", "phono3py, phonon Boltzmann transport by relaxation times with three-phonon scattering, after a fit of force constants to given forces (18 atoms, 385 q-points): 5.3 min on 16 vCPUs (AMD EPYC).", "Together these used 5.3 vCPU-hours."]}}